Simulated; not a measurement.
{"formula": "KAuHfTe3", "space_group": "P2_1/m", "property": "electric field gradients and quadrupole couplings", "method": {"name": "r²SCAN+rVV10", "program": "dft", "known_error": "These runs use's own PAW data, which differ from the ground state's."}, "notes": ["The gradients are for atoms at rest. Vzz is the tensor's principal value of largest size. A coupling is the size of eQVzz/h, for the isotope's tabulated quadrupole moment Q (Stone, IAEA, INDC(NDS)-0833, 2021). A site's number counts its element's sites in the structure's order.", "Spin–orbit coupling is left out, which can move the gradients at and beside Au, Hf and Te. In our tests it moved some heavy elements' by next to nothing, and Bi's in Bi₂Se₃ by over half.", "The remaining notes are on the crystal's structure and ground state.", "The ground state's two gaps alone don't show whether spin–orbit coupling has inverted the bands.", "Without spin–orbit coupling, a narrow gap in r²SCAN+rVV10 of a compound of Sb, Te, Hg or Tl can be too wide as well as too narrow."], "caution": "Some of these results are doubtful; see the notes after them.", "values": {"sites": {"K": {"Vzz_1e21_V_per_m2": 0.63, "asymmetry": 0.74, "isotope": "39K", "quadrupole_coupling_size_MHz": 0.913, "highest_NQR_line_MHz": 0.496}, "Au": {"Vzz_1e21_V_per_m2": 4.88, "asymmetry": 0.65, "Vzz_axis": "at 62° to its shortest bond (to Te)", "isotope": "197Au", "quadrupole_coupling_size_MHz": 64.5, "highest_NQR_line_MHz": 34.5}, "Hf": {"Vzz_1e21_V_per_m2": -11.0, "asymmetry": 0.18, "isotope": "177Hf", "quadrupole_coupling_size_MHz": 894, "highest_NQR_line_MHz": 191}, "Te1": {"Vzz_1e21_V_per_m2": 31.2, "asymmetry": 0.3}, "Te2": {"Vzz_1e21_V_per_m2": 25.2, "asymmetry": 0.95}, "Te3": {"Vzz_1e21_V_per_m2": -8.83, "asymmetry": 0.09}}}, "structure": {"cell": {"a": 8.615, "b": 4.152, "c": 10.675, "beta": 110.69}, "sites": [["K", "2e", 0.2424, 0.25, 0.2091], ["Au", "2e", 0.4182, 0.25, 0.8926], ["Hf", "2e", 0.7999, 0.25, 0.3268], ["Te", "2e", 0.4175, 0.25, 0.6385], ["Te", "2e", 0.7738, 0.25, 0.0563], ["Te", "2e", 0.9445, 0.25, 0.6253]], "relaxed_in": "r²SCAN+rVV10", "starting_structure": "a calculated one from the Open Quantum Materials Database"}, "ground_state": {"method": "r²SCAN+rVV10", "program": "dft", "energy_above_hull_meV_per_atom": 0, "magnetic_order": "none"}, "notes_on_the_results": {"notes": ["By Löwdin's projections in the DFT code, Au's d orbitals hold 9.74 electrons, and dxy + dx²−y² − (dxz + dyz)/2 − dz² is 0.00, with z along the axis of Vzz. These counts move charge from anions to cations, so they compare only between sites with like neighbours, and to about 0.03 electron. A positive imbalance makes Vzz more positive, but uneven p orbitals, which aren't counted, often outweigh it.", "The gradient at Au is less sure than the known error says. Those of linear gold(I) were 11 to 38% too small, and those of square-planar gold(III) up to 1.9 mm/s off, most of all where the measured one is near zero.", "Where the asymmetry is near 1, Vzz's sign and axis say little."]}, "run_times": {"this_property": ["r²SCAN+rVV10 single point with electric field gradients (12 atoms, 120 k-points): 64 s on 4 vCPUs (Intel Xeon).", "r²SCAN+rVV10 single point (12 atoms, 120 k-points): 19 s on 16 vCPUs (Intel Xeon).", "Together these used 9.3 vCPU-minutes."]}}